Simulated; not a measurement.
{"formula": "Zr5MnRu4", "space_group": "P4/mmm", "property": "magnetic ground state among collinear orders", "method": {"name": "r²SCAN", "program": "dft", "known_error": "On metals of V to Ni other than oxides and halides in our tests, it told rightly whether a magnet has a net moment or is an antiferromagnet in 82 of 96, made strong magnets' net moments 14% too large on average, and gave moments to 13 of 22 that have no magnetic order. Its competing phases and elements may have used any of our builds. Put on one zero, their energies agreed within 0.13 meV per atom in nine of ten, but about one magnetic run in fifty ended in another state."}, "notes": ["The moments are spins alone, and a site's is that within a sphere whose radius is about 0.4 of its atom's shortest bond.", "A label such as Zr3 counts that element's sites, in the structure's order.", "The polarisation is averaged over about 0.1 eV.", "Moments that are too large can reverse the polarisation's sign, as they do in iron.", "In our tests r²SCAN made most magnetic metals' net moments too large, a few by over half. A weak moment can be several times too large, and even a large one may not be real."], "caution": "Some of these results are doubtful; see the notes after them.", "values": {"magnetic_order": "ferromagnetic", "kind_of_order_is_decided_in_this_method": false, "net_moment_μB_per_formula_unit": 2.24, "magnetisation_T": 0.15, "site_moments_μB": {"Zr3": -0.36, "Mn": 3.43, "Ru1": 0.05, "Ru2": 0.06}, "spin_polarisation_at_fermi_level_percent": 3, "list_of_orders": [{"order": "parallel spins", "energy_meV_per_magnetic_atom": 0}, {"order": "spins opposed in none of the Mn–Mn pairs at 3.25 Å, none at 4.59 Å and half at 16.66 Å", "energy_meV_per_magnetic_atom": 2.8}, {"order": "spins opposed in none of the Mn–Mn pairs at 3.25 Å, none at 4.59 Å and all at 16.66 Å", "energy_meV_per_magnetic_atom": 10.9}, {"order": "spins opposed in half of the Mn–Mn pairs at 3.25 Å, all at 4.59 Å and none at 16.66 Å", "energy_meV_per_magnetic_atom": 203}, {"order": "spins opposed in all of the Mn–Mn pairs at 3.25 Å, none at 4.59 Å and none at 16.66 Å", "energy_meV_per_magnetic_atom": 350}]}, "structure": {"cell": {"a": 3.246, "c": 16.673}, "sites": [["Zr", "1a", 0, 0, 0], ["Zr", "2g", 0, 0, 0.1969], ["Zr", "2g", 0, 0, 0.3934], ["Mn", "1d", 0.5, 0.5, 0.5], ["Ru", "2h", 0.5, 0.5, 0.0982], ["Ru", "2h", 0.5, 0.5, 0.294]], "relaxed_in": "r²SCAN", "starting_structure": "a calculated one from the Alexandria database"}, "ground_state": {"method": "r²SCAN", "program": "dft", "energy_above_hull_meV_per_atom": 32}, "notes_on_the_results": {"notes": ["By their coarse meshes of k-points, the list's energies can be several meV off.", "The magnetic order is undecided, since the lowest states are too close to rank with confidence. One of them has opposed spins and no net moment, and the values are for another. The opposed moments on Zr are too small to count in the order's name, and over 0.5 μB they would make it ferrimagnetic.", "This is the lowest state found from nine collinear starts. The list's distances and energies, per Mn, are from rougher runs with fewer k-points, on the structure relaxed from parallel spins. With the full k-points, and relaxed only where that promised a gain, the best other state of short period (spins opposed in none of the pairs at 3.25 Å, none at 4.59 Å and all at 16.66 Å) lies 4.4 meV per Mn higher. An order that turns over less often, as with two layers up and two down, or unevenly, as with one spin in four, lies closer to parallel spins, at +1.8 meV per Mn with the full k-points, but isn't counted as the best other state. The list leaves out further states, from +208 up."]}}